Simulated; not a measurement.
{"formula": "NaRhO2", "space_group": "R-3m", "property": "large polarons", "method": {"name": "r²SCAN, by Fröhlich's model and Feynman's solution of it, from the band masses, the Born charges and the vibrations at Γ", "program": "dft", "known_error": "In our tests on six simple semiconductors and halides, the electrons' coupling lay within 20% of the value that follows from measurements in five (listed by Devreese, arXiv:cond-mat/0004497) and was half of it in CuCl (whose measured phonon we took from memory), and holes, edges of d or f bands and compounds of Pb, Bi or Po weren't tested."}, "notes": ["Masses are in electron masses, at the polar phonons' energy from each band edge, and α is the Fröhlich coupling. The model leaves out short-range forces, which can trap a carrier whatever its α.", "Here k is in the reciprocal vectors of the cell that is given.", "The remaining notes are on the crystal's structure and ground state.", "In our tests on compounds of Rh, Ir, Pd, Pt or Au with oxygen or a halogen, the gap in r²SCAN was typically 30 to 50% narrower than HSE06's, which may itself be too wide."], "caution": "Some of these results are doubtful; see the notes after them.", "values": {"electron_frohlich_coupling": 1.01, "electron_polaron_binding_meV": 64, "electron_polaron_mass_m_e": 1.2, "hole_frohlich_coupling": 2.32, "hole_polaron_binding_meV": 149, "hole_polaron_mass_m_e": 10, "mean_longitudinal_polar_phonon_meV": 63}, "structure": {"cell": {"a": 3.116, "c": 15.318}, "sites": [["Na", "3a", 0, 0, 0], ["Rh", "3b", 0, 0, 0.5], ["O", "6c", 0, 0, 0.2337]], "relaxed_in": "r²SCAN", "starting_structure": "a measured one from the Crystallography Open Database"}, "ground_state": {"method": "r²SCAN", "program": "dft", "energy_above_hull_meV_per_atom": 0, "magnetic_order": "none"}, "notes_on_the_results": {"notes": ["ε∞ is 5.84 and ε₀ is 9.37, and 1/ε∞ − 1/ε₀, as a mean over directions, is 0.0684. The longitudinal polar modes that screen most lie between 35 and 77 meV.", "Electrons, at a point near k = (0.29, 0, 1): the conductivity mass is 0.97, and α uses ⟨√m⟩² = 0.96. Summed over the polar modes, α is 1.01, and with a mean phonon of 63 meV the length √(ħ/2mω) is 8.0 Å. The polaron is bound by 64.4 meV, and its mass is 1.2.", "Holes, at a point near k = (0.16, 0, 1.11): the conductivity mass is 6.5, and α uses ⟨√m⟩² = 4.6. Summed over the polar modes, α is 2.32, and with a mean phonon of 62 meV the length √(ħ/2mω) is 3.6 Å. The polaron is bound by 149 meV, and its mass is 10. By direction and band, the masses run from about 2.6 to 11 or more, so one mass stands for them only roughly. So heavy a carrier, with so short a length, may really be a small polaron, which this model doesn't describe.", "Each band within 0.12 eV of an edge is calculated out to 0.4 Å⁻¹ from it, and interpolated smoothly between the calculated directions. The conductivity mass is from the carriers' mean squared speed in those bands, by Boltzmann's weights. Their kT is set to two fifths of the phonons' energy, so that a parabolic band's current would be carried at that energy.", "For the coupling and the range of masses, a band is taken as a parabola in each direction, which understates α and the polaron's mass where it flattens further out. Where it doesn't reach the phonons' energy, the parabola is fitted where it comes nearest to that, and is rough. In the coupling, a split-off band counts by its Boltzmann factor at 300 K, or is left out if it's over 0.04 eV away and flat in some direction. A polaron's mass is the conductivity mass times the factor that Feynman's whole solution gives for the ellipsoid that best fits its band."]}, "run_times": {"this_property": ["r²SCAN DFPT Γ-point phonons, permittivity and Born charges with their ground state (4 atoms, 432 k-points, further k-points of its own for the field's response): 22 s on 4 vCPUs (AMD EPYC).", "r²SCAN single point with band energies, 4 runs (4 atoms, 256 k-points): from 4 s (bands at 1 k-point) to 6 s (bands at 197 k-points) on 4 vCPUs (AMD EPYC), summing to 20 s.", "Together these used 2.8 vCPU-minutes."]}}